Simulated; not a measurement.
{"material": "amorphous Hf₀.₇Al₀.₃O₁.₈₅ on monolayer MoS₂", "family": "amorphous insulators on monolayer channels", "design": {"channel": "MoS2", "host": "Hf", "guest": "Al", "share": 0.3, "nitrogen": 0}, "what": "one cell of amorphous Hf₀.₇Al₀.₃O₁.₈₅", "formula": "Al12Hf28O74", "method": "Quenched from the melt with the learned potential PET-MAD, which also gave the vibrations, and relaxed with its cell in r²SCAN (our DFT code). The gap with vibrations is from one snapshot, so its difference from the gap at rest is noisy. A gap is at Γ. It passes over one filled level for every 20 anions, and up to as many empty ones that are spread over fewer than ten atoms. The optical permittivity is from r²SCAN in VASP.", "check_against_measurements": {"summary": "This method failed its check, against 20 barriers for holes by photoemission on MoS₂ and WS₂ of one or more layers. A change of insulator was 1.31 eV off (root mean square), where 0.5 was allowed and predicting no change gives 1.28. The values were 1.0 eV off, and the worst, one each of TiO₂ and ZnO, 2.5 eV. Three changes of channel on silica were 0.95 eV off, against 0.57. Six conduction edges by internal photoemission were from 0.4 eV too low to 1.4 eV too high. These figures are from before hydrogen was tethered to the anions in the melt. The channel's gap, which the barrier for electrons subtracts, is unchecked, as are the density, the permittivity and the bonds.", "properties": {}}, "caveats": ["By our own rule, a cell is partly crystallised if its cations' strongest Bragg peak is over half a perfect crystal's. Glassy ones have 0.15 to 0.4 of it, and some lie between.", "The hybrid's gaps of these glasses can miss those of real films by about 2 eV either way. Silica's is 9.9 eV against a measured 8.9 (Afanas'ev and Stesmans, 2000)."], "quench_ps": 13.8, "partly_crystallised": false, "density_g_cm3": 7.669, "optical_permittivity_zz": 3.78, "gap_ev": {"r2scan": 4.634, "hse06": 5.72, "dielectric_dependent_pbe0": 6.613, "dielectric_dependent_pbe0_with_vibrations": 6.47}, "cations": {"Al": {"anions_around": 4.417, "median_bond_angstrom": 1.786}, "Hf": {"anions_around": 6.464, "median_bond_angstrom": 2.116}}, "largest_force_left_ev_angstrom": 0.033, "structure_from_learned_potential": {"lattice_angstrom": [[11.24, 0.0, 0.0], [0.0, 11.24, 0.0], [0.0, 0.0, 11.24]], "sites_fractional": [["Hf", 0.3424, 0.5112, 0.5852], ["Al", 0.7046, 0.6798, 0.3556], ["Al", 0.3746, 0.3739, 0.1597], ["Al", 0.6074, 0.3258, 0.0662], ["Hf", 0.5341, 0.8938, 0.3337], ["O", 0.3777, 0.4923, 0.781], ["O", 0.0311, 0.5486, 0.8002], ["O", 0.6777, 0.6547, 0.1221], ["Hf", 0.9499, 0.0534, 0.4795], ["O", 0.2741, 0.8138, 0.4341], ["O", 0.5543, 0.8799, 0.506], ["O", 0.348, 0.0586, 0.3923], ["Hf", 0.5325, 0.5857, 0.1971], ["O", 0.7945, 0.1006, 0.5723], ["O", 0.3603, 0.5222, 0.2303], ["O", 0.3231, 0.2781, 0.2929], ["O", 0.6896, 0.82, 0.2782], ["O", 0.0334, 0.6777, 0.4928], ["O", 0.4736, 0.246, 0.1247], ["Al", 0.7206, 0.5767, 0.9803], ["O", 0.1037, 0.2881, 0.8483], ["Hf", 0.2919, 0.67, 0.3143], ["Al", 0.3049, 0.9129, 0.0888], ["Hf", 0.9456, 0.3826, 0.8484], ["O", 0.8781, 0.6064, 0.627], ["O", 0.1717, 0.9789, 0.2395], ["Hf", 0.3677, 0.0064, 0.7828], ["O", 0.926, 0.3877, 0.6676], ["O", 0.1869, 0.4142, 0.6707], ["Al", 0.8626, 0.358, 0.1227], ["O", 0.798, 0.7205, 0.9564], ["Hf", 0.3907, 0.2082, 0.4973], ["Hf", 0.7557, 0.4631, 0.6434], ["O", 0.7406, 0.4284, 0.0492], ["O", 0.8587, 0.6785, 0.3562], ["O", 0.4765, 0.7191, 0.3068], ["O", 0.6868, 0.2899, 0.23], ["Hf", 0.7284, 0.1095, 0.1985], ["O", 0.2265, 0.8904, 0.7156], ["Hf", 0.1647, 0.2191, 0.6796], ["O", 0.5665, 0.6122, 0.922], ["Hf", 0.8499, 0.0892, 0.9551], ["O", 0.4062, 0.9148, 0.9562], ["Hf", 0.4564, 0.7602, 0.8964], ["Hf", 0.05, 0.516, 0.5987], ["O", 0.9867, 0.3966, 0.0297], ["O", 0.7067, 0.6858, 0.5098], ["O", 0.5082, 0.4475, 0.0973], ["O", 0.9779, 0.8751, 0.1494], ["Hf", 0.0165, 0.0606, 0.1971], ["Hf", 0.0956, 0.9132, 0.8438], ["O", 0.748, 0.793, 0.7248], ["O", 0.2567, 0.3551, 0.0471], ["O", 0.7764, 0.972, 0.0791], ["O", 0.8042, 0.5208, 0.8397], ["O", 0.6719, 0.1783, 0.0195], ["Hf", 0.1761, 0.1889, 0.9979], ["O", 0.0225, 0.761, 0.9169], ["O", 0.323, 0.1273, 0.6452], ["O", 0.5743, 0.0625, 0.2716], ["O", 0.56, 0.1681, 0.4982], ["O", 0.8566, 0.0449, 0.3075], ["O", 0.029, 0.0772, 0.0073], ["O", 0.2098, 0.082, 0.8409], ["O", 0.9429, 0.6471, 0.139], ["O", 0.0045, 0.8113, 0.7], ["O", 0.7199, 0.043, 0.8174], ["O", 0.0336, 0.1616, 0.3634], ["Hf", 0.1518, 0.7958, 0.5787], ["Hf", 0.2154, 0.5586, 0.8312], ["Hf", 0.1044, 0.7423, 0.088], ["O", 0.1175, 0.2152, 0.1692], ["O", 0.0314, 0.4359, 0.4406], ["O", 0.4328, 0.375, 0.5346], ["O", 0.9341, 0.9914, 0.8227], ["O", 0.1758, 0.8897, 0.0003], ["O", 0.1945, 0.6364, 0.6634], ["Al", 0.1284, 0.4442, 0.0799], ["Hf", 0.8222, 0.7876, 0.1273], ["Hf", 0.3996, 0.1172, 0.2175], ["Hf", 0.8154, 0.953, 0.6945], ["O", 0.837, 0.2465, 0.8708], ["O", 0.4836, 0.1273, 0.8148], ["O", 0.2891, 0.7545, 0.1364], ["O", 0.8716, 0.4326, 0.262], ["O", 0.609, 0.5431, 0.6983], ["O", 0.16, 0.5758, 0.0058], ["O", 0.4853, 0.8474, 0.7491], ["O", 0.5713, 0.3601, 0.8997], ["O", 0.0303, 0.1288, 0.624], ["O", 0.8704, 0.8876, 0.5256], ["Hf", 0.9977, 0.5713, 0.31], ["Al", 0.6926, 0.2199, 0.5509], ["Al", 0.8743, 0.7276, 0.5135], ["Hf", 0.577, 0.7479, 0.6181], ["O", 0.8774, 0.1962, 0.1231], ["O", 0.7406, 0.3618, 0.4822], ["O", 0.4403, 0.6555, 0.5728], ["O", 0.6446, 0.5328, 0.3256], ["O", 0.1219, 0.6913, 0.267], ["O", 0.6819, 0.2975, 0.6887], ["O", 0.1013, 0.9481, 0.48], ["Al", 0.7341, 0.3997, 0.3306], ["Al", 0.5278, 0.4892, 0.824], ["O", 0.1167, 0.4511, 0.2321], ["O", 0.3021, 0.7042, 0.8695], ["Al", 0.2266, 0.9565, 0.382], ["Hf", 0.1387, 0.3047, 0.3424], ["Hf", 0.8986, 0.6888, 0.8067], ["Hf", 0.6352, 0.2041, 0.837], ["O", 0.2463, 0.5533, 0.4436], ["O", 0.3013, 0.0843, 0.0711], ["O", 0.4106, 0.9334, 0.2058], ["O", 0.2074, 0.2609, 0.5026]]}, "structure_after_r2scan": {"lattice_angstrom": [[11.328, 0.067, -0.228], [0.067, 10.951, 0.174], [-0.228, 0.174, 11.362]], "sites_fractional": [["Hf", 0.3486, 0.5056, 0.6082], ["Al", 0.7232, 0.6721, 0.3843], ["Al", 0.376, 0.3843, 0.1497], ["Al", 0.6042, 0.3308, 0.063], ["Hf", 0.5338, 0.8827, 0.335], ["O", 0.3673, 0.4659, 0.7947], ["O", 0.0335, 0.5423, 0.8085], ["O", 0.5854, 0.7329, 0.083], ["Hf", 0.9602, 0.048, 0.4762], ["O", 0.2973, 0.8212, 0.4162], ["O", 0.5636, 0.8634, 0.5071], ["O", 0.3461, 0.0629, 0.3838], ["Hf", 0.535, 0.6021, 0.1948], ["O", 0.8057, 0.1061, 0.5701], ["O", 0.3683, 0.526, 0.229], ["O", 0.3213, 0.2843, 0.2784], ["O", 0.6922, 0.7985, 0.2846], ["O", 0.0688, 0.6872, 0.5211], ["O", 0.4714, 0.2537, 0.1178], ["Al", 0.7214, 0.558, 0.9454], ["O", 0.1037, 0.2856, 0.8372], ["Hf", 0.2884, 0.6677, 0.3075], ["Al", 0.3009, 0.9179, 0.0865], ["Hf", 0.9461, 0.3744, 0.8339], ["O", 0.8847, 0.6145, 0.6305], ["O", 0.162, 0.9752, 0.2327], ["Hf", 0.3751, 0.996, 0.7908], ["O", 0.9213, 0.3901, 0.6586], ["O", 0.1921, 0.3975, 0.655], ["Al", 0.8668, 0.3585, 0.1144], ["O", 0.7946, 0.7, 0.9622], ["Hf", 0.3946, 0.1981, 0.5015], ["Hf", 0.7426, 0.4792, 0.6274], ["O", 0.7401, 0.437, 0.0497], ["O", 0.8747, 0.6692, 0.4062], ["O", 0.4717, 0.7102, 0.3178], ["O", 0.683, 0.2911, 0.2244], ["Hf", 0.7235, 0.1081, 0.1928], ["O", 0.2301, 0.8759, 0.718], ["Hf", 0.1735, 0.2069, 0.6746], ["O", 0.581, 0.608, 0.8897], ["Hf", 0.8477, 0.0835, 0.9533], ["O", 0.3971, 0.9178, 0.9595], ["Hf", 0.4831, 0.7622, 0.9293], ["Hf", 0.0562, 0.512, 0.6062], ["O", 0.9824, 0.4002, 0.0203], ["O", 0.6743, 0.6326, 0.5228], ["O", 0.5093, 0.4638, 0.0903], ["O", 0.9573, 0.884, 0.1292], ["Hf", 0.0125, 0.0701, 0.1935], ["Hf", 0.0952, 0.9137, 0.831], ["O", 0.7394, 0.7902, 0.7223], ["O", 0.2514, 0.375, 0.0321], ["O", 0.7549, 0.9705, 0.0733], ["O", 0.7965, 0.5132, 0.8173], ["O", 0.6675, 0.1802, 0.0172], ["Hf", 0.1706, 0.1925, 0.9915], ["O", 0.0177, 0.7653, 0.9141], ["O", 0.3298, 0.1123, 0.6435], ["O", 0.5781, 0.0572, 0.2738], ["O", 0.5642, 0.1625, 0.5035], ["O", 0.8593, 0.0424, 0.2996], ["O", 0.0275, 0.0891, 0.0058], ["O", 0.2103, 0.0797, 0.8354], ["O", 0.9153, 0.6537, 0.1629], ["O", 0.9727, 0.8187, 0.6995], ["O", 0.7216, 0.0415, 0.8134], ["O", 0.0368, 0.1607, 0.3553], ["Hf", 0.2245, 0.7672, 0.5739], ["Hf", 0.2239, 0.5526, 0.8627], ["Hf", 0.0939, 0.7566, 0.0923], ["O", 0.1132, 0.2325, 0.1603], ["O", 0.0455, 0.4402, 0.4438], ["O", 0.4229, 0.372, 0.5333], ["O", 0.9355, 0.0001, 0.8221], ["O", 0.17, 0.8949, 0.9941], ["O", 0.2026, 0.6205, 0.694], ["Al", 0.1194, 0.4448, 0.086], ["Hf", 0.8012, 0.7917, 0.1211], ["Hf", 0.4044, 0.1211, 0.2161], ["Hf", 0.8181, 0.9533, 0.6908], ["O", 0.8313, 0.2466, 0.8734], ["O", 0.4822, 0.1293, 0.8168], ["O", 0.2744, 0.7632, 0.1446], ["O", 0.8841, 0.4167, 0.2591], ["O", 0.572, 0.5287, 0.6811], ["O", 0.1422, 0.5891, 0.0217], ["O", 0.4974, 0.8486, 0.7692], ["O", 0.5773, 0.3618, 0.9003], ["O", 0.0383, 0.1155, 0.6237], ["O", 0.8658, 0.8935, 0.5179], ["Hf", 0.9931, 0.5732, 0.3127], ["Al", 0.6971, 0.2227, 0.5495], ["Al", 0.9274, 0.7475, 0.5433], ["Hf", 0.5709, 0.7396, 0.6347], ["O", 0.8723, 0.1946, 0.1176], ["O", 0.7391, 0.3654, 0.4735], ["O", 0.4005, 0.6912, 0.6116], ["O", 0.6756, 0.545, 0.2973], ["O", 0.1118, 0.6995, 0.2739], ["O", 0.6799, 0.3023, 0.6823], ["O", 0.1118, 0.939, 0.4784], ["Al", 0.7439, 0.3972, 0.3207], ["Al", 0.5176, 0.4836, 0.8197], ["O", 0.1232, 0.4633, 0.236], ["O", 0.338, 0.6736, 0.9112], ["Al", 0.2233, 0.9597, 0.3751], ["Hf", 0.1441, 0.3049, 0.3394], ["Hf", 0.899, 0.6847, 0.8073], ["Hf", 0.6345, 0.2049, 0.8318], ["O", 0.2602, 0.5814, 0.4663], ["O", 0.2967, 0.0903, 0.0739], ["O", 0.411, 0.9335, 0.2045], ["O", 0.2114, 0.2446, 0.4949]]}, "run_times": ["r²SCAN and HSE06 on the channel in our DFT code, 2 runs (3 to 12 atoms): 8 to 30 s each on 16 vCPUs (AMD EPYC, Intel Xeon).", "melt, quench and vibrations of the glass with PET-MAD, 6 runs (114 atoms): 2,317 to 2,909 s each on 4 vCPUs (AMD EPYC).", "r²SCAN relaxation of the glass in our DFT code, 6 runs (114 atoms): 196 to 564 s each on 16 vCPUs (AMD EPYC, Intel Xeon).", "levels of the glass in our DFT code, once with HSE06 and twice with dielectric-dependent PBE0, 6 runs (114 atoms): 466 to 752 s each on 16 vCPUs (AMD EPYC).", "melt and quench of the film with PET-MAD, 16 runs (126 atoms): 945 to 2,497 s each on 4 vCPUs (AMD EPYC, Intel Xeon).", "relaxation of the sheet on the film with PET-MAD and D3, 16 runs (162 atoms): 515 to 1,182 s each on 4 vCPUs (AMD EPYC).", "r²SCAN+rVV10 relaxation of the stack in our DFT code, 16 runs (162 atoms): 81 to 171 s each on 16 vCPUs (AMD EPYC, Intel Xeon)."]}